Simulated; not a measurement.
{"material": "amorphous Si₀.₉Dy₀.₁O₁.₁₉N₀.₅₁ on 4H-SiC", "family": "amorphous insulators on GaN and silicon carbide", "design": {"channel": "4H-SiC", "host": "Si", "guest": "Dy", "share": 0.1, "nitrogen": 0.3}, "what": "band alignment of amorphous Si₀.₉Dy₀.₁O₁.₁₉N₀.₅₁ on 4H-SiC(0001)", "method": "The line-up is the mean of 10 stacks in r²SCAN, and the insulator's edges are the median of 6 vibrating cells in dielectric-dependent PBE0. All were quenched with the learned potential PET-MAD. The channel's edges are HSE06's, with spin–orbit coupling. The code is our DFT code, but for the channel's lattice and spin–orbit shift and the permittivity, which are VASP's. The interfaces are abrupt, with no interlayer. A stack has a gap if r²SCAN gives it over 0.3 eV at its one k-point. The others are averaged in, and the barriers are unsound if they are the majority. The optical permittivity is from r²SCAN in VASP.", "check_against_measurements": {"summary": "Barriers for holes were compared with 18 photoemission values from three groups, mostly of simple oxides on GaN. A change of insulator within one group's values was 0.63 eV off, against 1.03 eV for predicting no change, but among the metal oxides alone it was hardly better than predicting no change. Barriers for electrons failed the same check (1.6 eV off, no better than no change), and oxynitrides, the interface's own dipole and the other properties are unchecked.", "properties": {"barrier for holes": {"bar": "missed, with an error in a change of 0.63 eV, where 0.5 was allowed and predicting no change gives 1.03", "least_change_taken_as_resolved": "0.65 eV"}}, "failed": {"barrier for electrons": "an error in a change of 1.63 eV, against a bar of 0.50 and 1.60 for predicting no change"}}, "known_limit": "Against 12 measured cases on GaN and SiC, ten of this method's conduction edges were within about 0.8 eV, as often high as low. MgO's was about 3 eV too low, and that of an oxide of Al and Ti 1.5 eV too high. So a change in the barrier for electrons between insulators was no better than predicting none. Where our DFT code holds a lanthanide's 4f shell in the core, it uses pslibrary's PAW files with an added f projector. That projector was set by agreement with VASP, so a repeat in VASP isn't wholly independent.", "caveats": ["The learned potential treated Dy as Y. DFT has Dy with its 4f shell in the core, so the edges leave out any 4f levels.", "By our own rule, a cell is partly crystallised if its cations' strongest Bragg peak is over half a perfect crystal's. Glassy ones have 0.15 to 0.4 of it, and some lie between.", "The hybrid's gaps of these glasses can miss those of real films by about 2 eV either way. Silica's is 9.9 eV against a measured 8.9 (Afanas'ev and Stesmans, 2000), and MgO's barriers on GaN are 2.3 eV for holes and 0.1 for electrons, against a measured 1.2 and 2.8 (Supardan and colleagues, 2019)."], "against_photoemission": "This very pair wasn't compared. In the check's SiO₂ on 4H-SiC, the insulator's conduction edge over the channel's valence edge is 0.13 eV above one group's measured value, and the barrier for holes is 0.88 eV above one group's measured value. Nitrogen moves the valence edge, and this design may miss by another amount.", "percent_of_stacks_with_a_gap": 90.0, "channel_gap_ev": 3.137, "values": {"electron_barrier_ev": 2.105, "hole_barrier_ev": 1.611, "insulator_gap_ev": 6.853, "density_g_cm3": 2.982, "optical_permittivity": 2.707}, "standard_errors_of_sampling": {"electron_barrier_ev": 0.11, "hole_barrier_ev": 0.145, "insulator_gap_ev": 0.128, "density_g_cm3": 0.033, "optical_permittivity": 0.037}, "partly_crystallised_but_counted_with_the_rest": {"stacks": "0 of 10", "cells_of_the_glass": "0 of 6"}, "definitions": "The barrier for holes is the channel's valence edge less the insulator's, and that for electrons is the insulator's conduction edge less the channel's. By our own rule, the glass's valence edge passes over one filled level for every 20 anions, which in oxides usually puts it 0.2 to 0.7 eV under the highest, and with nitrogen can put it further. Its conduction edge passes over up to as many empty levels that are spread over fewer than ten atoms.", "run_times": ["r²SCAN and HSE06 on the channel's crystal in our DFT code (8 atoms): 8 s on 16 vCPUs (Intel Xeon).", "melt, quench and vibrations of the glass with PET-MAD, 6 runs (116 atoms): 1,328 to 1,406 s each on 4 vCPUs (Intel Xeon).", "r²SCAN relaxation of the glass in our DFT code, 6 runs (116 atoms): 171 to 316 s each on 16 vCPUs (Intel Xeon).", "levels of the glass in our DFT code, once with HSE06 and twice with dielectric-dependent PBE0, 6 runs (116 atoms): 232 to 389 s each on 16 vCPUs (Intel Xeon).", "melt and quench of the insulator on the channel with PET-MAD, 10 runs (289 atoms): 1,387 to 4,582 s each on 16 vCPUs (AMD EPYC).", "r²SCAN relaxation of the stack in our DFT code, 10 runs (385 atoms): 155 to 353 s each on 16 vCPUs (Intel Xeon)."]}